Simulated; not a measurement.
{"formula": "Zn4Ga", "space_group": "C2/m", "property": "orbital make-up of the electronic states", "method": {"name": "r²SCAN, with Löwdin's projections of the states", "program": "our DFT code", "known_error": "In our tests on 61 crystals, our DFT code and VASP agreed within 0.05 eV on a centre and 1 point on a share nine times in ten, but another choice of orbitals often changes a share by 10 to 60% of itself, and typically moves a centre by 0.1 eV, or by 0.3 for an early metal's d and 0.7 for a metal's p."}, "notes": ["Our DFT code projects the states on free atoms' orbitals, made orthogonal by Löwdin's method, and our own script averages over energy, so counts and shares are approximate.", "A shell's centre is the mean energy of the middle 80% of its filled states, over all its element's atoms, and its marks are the means around their 10% and 90% points. Its count includes its share of the bonds, so a formally empty shell has one too.", "In our tests against measurement (in arXiv:1505.05245 and arXiv:2007.11150), r²SCAN put the d states of Zn and Cd 1.6 to 3.2 eV too high.", "Energies are from the Fermi level, and states are counted down to −17 eV. A shell may have gaps between its marks, so its centre is a mean and needn't be a level. Weight in a distant band can pull a mark far out, and the centre too.", "Densities of states are of both spins, and are converged to about 5%, except beside narrow peaks and in dips. Those at the Fermi level are averaged over about 0.1 eV, so beside a steep edge they take in its tail."], "caution": "Some of these results are doubtful; see the notes after them.", "values": {"filled_shells": {"Zn 3d": {"electrons_per_atom": 10.0, "centre_eV": -7.84, "lower_mark_eV": -8.4, "upper_mark_eV": -7.3}, "Ga 4s": {"electrons_per_atom": 1.7, "centre_eV": -6.63, "lower_mark_eV": -9.9, "upper_mark_eV": -2.2}, "Ga 4p": {"electrons_per_atom": 3.3, "centre_eV": -3.77, "lower_mark_eV": -8.3, "upper_mark_eV": -0.8}}, "states_at_the_fermi_level_per_eV_per_atom": 0.23, "mean_states_per_eV_per_atom_in_ranges_from_the_fermi_level": {"−1.5 to 0 eV": 0.27, "−0.3 to 0 eV": 0.25, "0 to 0.3 eV": 0.23, "0 to 1.5 eV": 0.26}, "shares_at_the_fermi_level_percent": {"Ga 4p": 33, "Ga 4s": 4, "Zn 3d": 2, "the rest": 61}, "states_at_the_fermi_level_per_eV_per_atom_of_its_element": {"Zn 3d": 0.007, "Ga 4s": 0.045, "Ga 4p": 0.39}}, "structure": {"cell": {"a": 8.193, "b": 3.765, "c": 5.981, "beta": 123.69}, "sites": [["Zn", "4i", 0.193, 0, 0.7891], ["Zn", "4i", 0.3956, 0, 0.5925], ["Ga", "2a", 0, 0, 0]], "relaxed_in": "r²SCAN", "starting_structure": "a calculated one from the Alexandria database"}, "ground_state": {"method": "r²SCAN", "program": "our DFT code", "energy_above_hull_meV_per_atom": 47, "magnetic_order": "none"}, "notes_on_the_results": {"notes": ["Within 1.5 eV of the Fermi level the density of states, per eV and atom and averaged over about 0.1 eV, is highest (0.32) at the upper end of that range. Within 1.5 eV of the Fermi level it is lowest (0.23) at the Fermi level.", "The rest of the states lies in shells that aren't named, such as most elements' outer s, or in no orbital, as between the atoms. At the Fermi level it is so large that the named shells are a poor description. Most metals' empty p shells aren't projected on, so their neighbours' counts and shares take in part of that weight."]}, "run_times": {"this_property": ["Our DFT code, r²SCAN single point with density of states (5 atoms, 11×11×11 k-mesh, 20×20×20 k-mesh for the density of states): 31 s on 16 vCPUs (AMD EPYC)."]}}